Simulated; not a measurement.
{"formula": "Ca(H2PO4)2·H2O", "space_group": "P-1", "property": "Bader charges", "method": {"name": "r²SCAN+rVV10, with Bader's analysis of the density", "program": "our DFT code", "known_error": "In our tests on over 100 crystals, our DFT code's and VASP's mean charges of an element differed by 0.01 e in the median, and by about 0.3 e at most, in perchlorates, where our DFT code's match a calculation with all the electrons."}, "notes": ["Sites are numbered by element in the order of the structure's list, and are given only where an element's atoms differ by 0.05 e or more.", "A Bader charge is not an oxidation state: in a salt it's usually smaller, and in an alloy it also counts how the atoms share the space.", "Our own script averages the atoms' charges, and gives any maximum of the density on a bond between two like atoms of a non-metal or metalloid to those atoms.", "The remaining notes are on the crystal's structure and ground state.", "The gap in r²SCAN+rVV10 is typically 20 to 30% too narrow, by our tests."], "structure": {"cell": {"a": 5.582, "b": 6.139, "c": 11.851, "alpha": 93.12, "beta": 96.38, "gamma": 114.05}, "sites": [["Ca", "2i", 0.0388, 0.2746, 0.1035], ["H", "2i", 0.0462, 0.2147, 0.4922], ["H", "2i", 0.0494, 0.639, 0.3079], ["H", "2i", 0.1611, 0.618, 0.6948], ["H", "2i", 0.3105, 0.4338, 0.7927], ["H", "2i", 0.3416, 0.7928, 0.522], ["H", "2i", 0.4363, 0.0452, 0.1954], ["P", "2i", 0.2708, 0.1136, 0.3738], ["P", "2i", 0.4692, 0.2226, 0.902], ["O", "2i", 0.0698, 0.5015, 0.7458], ["O", "2i", 0.1504, 0.2763, 0.4288], ["O", "2i", 0.1735, 0.8716, 0.4216], ["O", "2i", 0.2143, 0.0984, 0.2456], ["O", "2i", 0.2384, 0.1593, 0.9671], ["O", "2i", 0.253, 0.6718, 0.0348], ["O", "2i", 0.4061, 0.9779, 0.8281], ["O", "2i", 0.4178, 0.7538, 0.594], ["O", "2i", 0.4787, 0.4153, 0.817]], "relaxed_in": "r²SCAN+rVV10", "starting_structure": "a measured one from the Crystallography Open Database"}, "values": {"mean_charges_e": {"Ca": 1.68, "H": 0.66, "P": 3.88, "O": -1.49}, "charges_of_unlike_sites_e": {"O1": -1.25, "O2": -1.47, "O3": -1.54, "O4": -1.55, "O5": -1.57, "O6": -1.57, "O7": -1.49, "O8": -1.46, "O9": -1.48}, "mean_basin_volumes_Å3": {"Ca": 11.6, "H": 1.5, "P": 2.8, "O": 16.8}}, "ground_state": {"method": "r²SCAN+rVV10", "program": "our DFT code", "energy_above_hull_meV_per_atom": 0, "magnetic_order": "none"}, "notes_on_the_results": {"notes": ["The basins leave out 3% of the cell, where the density is under 0.001 electrons per bohr³."]}, "run_times": {"this_property": ["Our DFT code, r²SCAN+rVV10 single point with Bader charges (36 atoms, 120 k-points): 27 s on 16 vCPUs (AMD EPYC)."]}}